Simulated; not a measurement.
{"formula": "KYTi2O6", "space_group": "C2/c", "property": "refractive index and optical absorption", "method": {"name": "r²SCAN by independent particles, moved to HSE06's gap, without excitons, local fields, phonons or spin–orbit coupling", "program": "dft", "known_error": "In our tests on 54 crystals with direct gaps over 1.2 eV, it missed the refractive index measured below the gap by 3% on average, while Abbe numbers were about a quarter too high, and absorption near the edge was often only half the measured."}, "notes": ["The onsets share the error of HSE06's gap. In our tests on 35 oxides of early transition metals to which it gave over 4 eV, HSE06's gap was always wider than the measured one, mostly an edge of absorption, by 1.0 eV on average.", "Coordinates of k are in the reciprocal axes of the conventional cell.", "The remaining notes are on the crystal's structure and ground state.", "In a wide-gap oxide of Ti, V, Nb, Ta, Mo or W, the gap in r²SCAN is typically 0 to 15% below the measured edge of absorption, by our tests."], "values": {"refractive_index_at_long_wavelengths": 1.86, "electronic_permittivity": 3.45, "refractive_index_at_589_nm": 1.89, "refractive_index_at_589_nm_by_polarisation": {"at 31° from c": 1.86, "at 47° from a": 1.9, "along b": 1.93}, "birefringence_at_long_wavelengths": 0.065, "birefringence_at_589_nm": 0.069, "abbe_number": 35, "onset_of_direct_absorption_at_1_per_μm_eV": 5.88, "onset_above_band_gap_eV": 0.16, "onset_of_direct_absorption_at_10_per_μm_eV": 5.97, "direct_absorption_at_589_nm_per_μm": 0, "efficiency_of_an_ideal_solar_cell_0.5_μm_thick_by_direct_absorption_percent": 0.0}, "structure": {"cell": {"a": 10.625, "b": 9.902, "c": 6.022, "beta": 105.89}, "sites": [["K", "4e", 0, 0.1888, 0.25], ["Y", "4e", 0, 0.5965, 0.25], ["Ti", "8f", 0.2105, 0.0882, 0.7831], ["O", "8f", 0.1112, 0.422, 0.1293], ["O", "8f", 0.147, 0.2522, 0.7152], ["O", "8f", 0.1505, 0.0129, 0.0165]], "relaxed_in": "r²SCAN", "starting_structure": "a calculated one from the Alexandria database"}, "ground_state": {"method": "r²SCAN", "program": "dft", "energy_above_hull_meV_per_atom": 20, "magnetic_order": "none"}, "notes_on_the_results": {"notes": ["Every transition is moved up by 1.24 eV, which makes the least direct gap 5.86 eV, as in HSE06. The band gap in HSE06 is 5.72 eV, and without phonons nothing is absorbed between the two.", "The transition across r²SCAN's least direct gap, at a point near k = (0.1, 0, 0.33), is weak: its Kane energy 2|p|²/m is 0.07 eV, as a mean over polarisations. The first transition at that point whose mean Kane energy is 1 eV or more lies 0.69 eV higher.", "The polarisations' onsets lie close together: their spread, from where one reaches 1 per μm to where all do, is 0.07 eV.", "Up to 13 eV, the mean ε₂, smoothed by 0.1 eV, has peaks of 4.1 at 6.6 eV and 5.8 at 9.2 eV."]}, "run_times": {"this_property": ["HSE06 single point with band energies (20 atoms, 18 k-points, bands at 7 k-points): 25 s on 16 vCPUs (Intel Xeon).", "r²SCAN single point with independent-particle optics (20 atoms, 60 k-points, 174 bands, k·p interpolation between the k-points): 3.7 min on 4 vCPUs (Intel Xeon).", "r²SCAN single point with independent-particle optics (20 atoms, 60 k-points, 1 k-point for the optics, 70 empty bands): 55 s on 4 vCPUs (Intel Xeon).", "Together these used 25 vCPU-minutes."]}}